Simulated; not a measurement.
{"capacitor": "A film of tetragonal (P4mm) PbZr₀.₅Ti₀.₅O₃ (001), 17 cation planes thick, ending in (Zr,Ti)O₂, at the polar bulk's lattice, between SrO-ended SrIrO₃(001) electrodes", "model": "It's a periodic stack at 0 K, which starts as one domain with abrupt, coherent interfaces, though the search may move their outermost anions. One slab of the electrode joins the film's top to the next image's bottom, which shorts the capacitor. The cell's area is 31.8 Å², each plane has 2 of the film's cations, and the electrodes are strained onto it. The alloy is one ordered arrangement, with the same composition in every layer, so its gap can differ from a random alloy's. All but three planes at each face of the film move sideways as one, so in its middle the octahedra can't tilt, nor the film polarise in its plane. Each electrode is centred on the fourfold axis of a simple perovskite's cell, and the stack is held to whatever symmetry it has.", "method": "Plane-wave PAW DFT in VASP 6.6.1 at 520 eV, with 3 irreducible k-points, Gaussian smearing of 0.15 eV and no spin. For each face the learned potential PET-MAD proposed structures, from the registries that keep a simple perovskite's fourfold axis, at one orientation of the electrode. The whole stack's atoms and its third cell vector were then relaxed in r²SCAN+rVV10, with PET-MAD proposing the steps. Every other method is a single point on that structure. A barrier is the distance from the Fermi level to the film's band edge, extrapolated to its outermost cations along the straight line of the electrostatic potential at its middle's atoms, whose slope is the field. In a polar (001) fluorite that line is fitted with a tail from each face, which falls to 31% a plane, so its field is the one that the middle would have without the faces' distortions. r²SCAN+rVV10's edges are those of a crystal that repeats the film's middle, on a Γ-centred mesh and without spin–orbit coupling. Each other method's edges are those, moved by its difference from r²SCAN+rVV10 in the bulk. r²SCAN+rVV10, PBEsol, LDA and RPBE, whose gaps are too small, are each self-consistent in the whole stack, as is TASK, whose gap is wider. The values with HSE06's edges keep r²SCAN+rVV10's potential and Fermi level in the stack. HSE06's shift of the bulk's edges is calculated with the PAW file Pb_d, and everything else with Pb_d_GW. The polarisation is the Berry phase of the crystal that repeats the middle, and the displacement field adds the electrons' response to the film's field, by PBEsol's optical permittivity. A layer's offset is null where it lacks a fifth or more of the bulk's anions. A contact is a pair within 1.2 times the sum of its covalent radii, and isn't a bond where anions lie between two metals.", "known_errors": "These ideal interfaces miss our marks against measured ones, which are rough, oxidised and full of defects. Our 52 barriers with HSE06's edges are a mean of 0.6 eV (28%) off, counting three that we couldn't calculate as wholly wrong, and their changes between electrodes 0.47 eV (94%), with 71% of signs right. In GaN the Fermi level always came out too near the valence band, by up to 1.2 eV. In our own tests, HSE06 in the whole stack differed from its edges alone by a mean of 0.15 eV, and by up to 0.7 (25%). An electrode twice as thick moved two stacks' barriers by up to 0.07 eV (3%), and Quantum ESPRESSO matched VASP's PBEsol barriers to a mean of 0.01 eV (under 1%). The barriers' changes on switching also miss our mark. Eight are a mean of 0.7 eV (130%) from measured ones, which is worse than guessing no change. SrRuO₃'s screening length on BaTiO₃ is 2.1 and 3.4 times two measured ones. An electrode twice as thick moved two stacks' changes by 0.05 eV (14 and 10%). Faces of nearly the same energy can have very different barriers, and the search can miss a lower one. Between HfO₂, Hf₀.₅Zr₀.₅O₂ and ZrO₂ on one electrode, beyond the usual shift between those films, 30% of the barriers differed by over 0.25 eV (14% of their mean), and the worst by 2.5 eV, which can reverse the change on switching. So such a difference may come from the face that was found, and not from the film or electrode.", "numerical_checks": "The relaxation took 7 DFT points, and left a largest force of 0.017 eV/Å. A single point with spin ended with moments of up to 0.86 µB, on Ir, and an energy 0.143 eV a cell lower. A finer k-mesh moves PBEsol's barriers by up to 0.009 eV (0.4% of its gap), and the voltage across the film from -1.921 to -1.927 V (by 0%). Spin moves r²SCAN+rVV10's barriers by up to 0.130 eV (4.6% of its gap), and the voltage across the film from -2.170 to -2.085 V (by 4%).", "doubts": ["Some of these results are doubtful; see the notes after them."], "the_film's_bulk": {"lattice": "stress-free", "atoms_in_its_cell": 10, "that_cell's_r²SCAN+rVV10_edges_A": [5.64, 5.64, 4.257], "angles_deg": [90.0, 90.0, 90.0], "gaps_eV": {"r²SCAN+rVV10": 2.8, "PBEsol": 2.39, "LDA": 2.34, "RPBE": 2.49, "TASK": 3.41, "HSE06": 3.51}, "the_polar_phase's_r²SCAN+rVV10_polarisation_across_the_film_uC_per_cm2": 84.5, "its_PBEsol_optical_permittivity": 6.25}, "the_electrodes": {"crystal": "cubic perovskite SrIrO₃", "face": "SrO-ended SrIrO₃(001)", "r²SCAN+rVV10_bulk_a_b_c_A": [3.96, 3.96, 3.96], "principal_strains_to_fit_the_film_percent": [0.7, 0.7], "atomic_planes": 7, "atoms_in_its_first_plane": {"O": 2, "Sr": 2}}, "on_switching": {"about": "The downward state is the upward one inverted. Each electrode keeps one registry in both polarities, but its bonding can change. The effective screening length is ε₀ times the barrier's change over the displacement field's, and is negative where that bonding outweighs the imperfect screening.", "either_electrode": {"electron_barrier_with_the_polarisation_pointing_away_less_towards_it_eV": {"r²SCAN+rVV10": 2.17, "PBEsol": 1.92, "LDA": 1.92, "RPBE": 1.96, "TASK": 2.42, "the_methods_agree_in_sign": "yes", "PBEsol_on_a_finer_k-mesh": 1.93, "r²SCAN+rVV10_with_spin": 2.09}, "r²SCAN+rVV10_effective_screening_length_A": 0.152}}, "polarised_upwards": {"outcome": "It stays polar, with 79% of the bulk's polarisation across its middle.", "between_the_outermost_cation_planes_A": 33.55, "barriers_at_the_bottom_and_top_eV": {"HSE06's edges on r²SCAN+rVV10's line-up": {"for_electrons": [2.67, 0.5], "for_holes": [0.88, 3.05]}, "r²SCAN+rVV10": {"for_electrons": [2.36, 0.19], "for_holes": [0.48, 2.65]}, "PBEsol": {"for_electrons": [1.89, -0.03], "for_holes": [0.54, 2.46]}, "LDA": {"for_electrons": [1.84, -0.08], "for_holes": [0.54, 2.45]}, "RPBE": {"for_electrons": [1.98, 0.02], "for_holes": [0.54, 2.51]}, "TASK": {"for_electrons": [2.79, 0.36], "for_holes": [0.66, 3.08]}, "PBEsol_on_a_finer_k-mesh": {"for_electrons": [1.89, -0.04], "for_holes": [0.54, 2.47]}, "r²SCAN+rVV10_with_spin": {"for_electrons": [2.23, 0.15], "for_holes": [0.61, 2.7]}}, "upward_field_in_the_film_MV_per_cm": {"r²SCAN+rVV10": -6.5, "PBEsol": -5.7, "LDA": -5.7, "RPBE": -5.9, "TASK": -7.2}, "r²SCAN+rVV10_in_the_middle": {"upward_polarisation_of_its_structure_at_no_field_uC_per_cm2": 66.8, "upward_displacement_field_uC_per_cm2": 63.2, "strain_across_the_film_percent": -1.4}, "r²SCAN+rVV10_cation_planes_from_the_bottom": {"height_A": [0.0, 2.24, 4.18, 6.45, 8.37, 10.65, 12.57, 14.84, 16.77, 19.04, 20.96, 23.23, 25.16, 27.43, 29.36, 31.63, 33.55], "cations'_offset_above_their_layer's_anions_A": [0.31, 0.35, 0.28, 0.36, 0.28, 0.36, 0.28, 0.36, 0.27, 0.36, 0.28, 0.36, 0.28, 0.37, 0.28, 0.36, 0.25], "that_offset_in_the_bulk_A": [0.36, 0.48, 0.36, 0.48, 0.36, 0.48, 0.36, 0.48, 0.36, 0.48, 0.36, 0.48, 0.36, 0.48, 0.36, 0.48, 0.36], "states_at_the_Fermi_level_per_eV_and_cation": [0.0098, 0.0018, 0.00016, 4.3e-05, 5.9e-06, 1.1e-06, 2.2e-07, 7.4e-08, 7.9e-08, 2e-08, 7e-07, 6.3e-07, 1.8e-05, 2.9e-05, 0.00053, 0.0016, 0.022], "cations'_mean_Bader_charge_e": [2.46, 1.41, 2.47, 1.41, 2.47, 1.41, 2.47, 1.41, 2.47, 1.41, 2.47, 1.41, 2.47, 1.41, 2.47, 1.4, 2.44]}, "r²SCAN+rVV10_interfaces": {"bottom": {"outermost_cations_to_the_electrode's_first_plane_A": 2.12, "that_plane's_buckling_A": 0.31, "outermost_non-metals'_heights_beyond_those_cations_A": {"O": [0.31, 0.31, 0.31, 0.31]}, "contacts_from_the_film_to_the_electrode": [{"pair": "Zr–O", "per_nm2": 3.1, "shortest_and_mean_A": [2.2, 2.2]}, {"pair": "Ti–O", "per_nm2": 3.1, "shortest_and_mean_A": [2.32, 2.32]}, {"pair": "O–Sr", "per_nm2": 25.2, "shortest_and_mean_A": [2.6, 2.6]}, {"pair": "Zr–Sr", "per_nm2": 12.6, "shortest_and_mean_A": [3.42, 3.42]}, {"pair": "Ti–Sr", "per_nm2": 12.6, "shortest_and_mean_A": [3.46, 3.46]}], "Bader_charge_of_the_electrode's_nearer_half_e_per_nm2": 2.3, "outermost_non-metals'_mean_Bader_charges_e": {"O": -1.33}, "search": "Of 4 structures relaxed on PET-MAD, no other was distinct and low enough to try in DFT."}, "top": {"outermost_cations_to_the_electrode's_first_plane_A": 2.04, "that_plane's_buckling_A": 0.38, "outermost_non-metals'_heights_beyond_those_cations_A": {"O": [-0.25, -0.25, -0.25, -0.25]}, "contacts_from_the_film_to_the_electrode": [{"pair": "Ti–O", "per_nm2": 3.1, "shortest_and_mean_A": [1.79, 1.79]}, {"pair": "Zr–O", "per_nm2": 3.1, "shortest_and_mean_A": [1.96, 1.96]}, {"pair": "Ti–Sr", "per_nm2": 12.6, "shortest_and_mean_A": [3.55, 3.55]}, {"pair": "Zr–Sr", "per_nm2": 12.6, "shortest_and_mean_A": [3.61, 3.61]}], "Bader_charge_of_the_electrode's_nearer_half_e_per_nm2": -0.49, "outermost_non-metals'_mean_Bader_charges_e": {"O": -1.32}, "search": "Of 4 structures relaxed on PET-MAD, no other was distinct and low enough to try in DFT."}}, "r²SCAN+rVV10_structure": {"formula": "Ti9O72Zr9Pb16Sr8Ir6", "cell_A": [[5.64, 0.0, 0.0], [0.0, 5.64, 0.0], [0.0, 0.0, 49.659]], "only_these_atoms_are_printed": "those from 0.7 Å inside the outermost cations' planes to 3.7 Å outside", "atoms_x_y_z_A": "O 5.64 2.82 -2.28; O 2.82 0.00 -2.24; Sr 5.64 0.00 -1.97; Sr 2.82 2.82 -1.97; O 1.36 4.18 -0.31; O 1.36 1.46 -0.31; O 4.28 1.46 -0.31; O 4.28 4.18 -0.31; Zr 2.82 0.00 -0.04; Ti 5.64 2.82 0.04; O 1.36 4.18 33.30; O 1.36 1.46 33.30; O 4.28 1.46 33.30; O 4.28 4.18 33.30; Zr 2.82 0.00 33.50; Ti 5.64 2.82 33.59; O 5.64 2.82 35.38; O 2.82 0.00 35.46; Sr 5.64 0.00 35.76; Sr 2.82 2.82 35.76"}}, "notes_on_the_results": {"doubts": ["In this stack, spin moves r²SCAN+rVV10's barriers by up to 0.130 eV (4.6% of its gap), and the voltage across the film from -2.170 to -2.085 V (by 4%).", "In this stack, in r²SCAN+rVV10 a band edge at a face is within 0.3 eV of the Fermi level or past it, so carriers may spill into the film and screen it more than they would with the true gap."]}, "run_times": ["r²SCAN+rVV10 relaxation of the film's bulk crystal in VASP (10 atoms): 1,257 s on 32 vCPUs (AMD EPYC).", "r²SCAN+rVV10, PBEsol, LDA, RPBE, TASK band edges of the film's bulk crystal in VASP (10 atoms): 85 s on 32 vCPUs (Intel Xeon).", "r²SCAN+rVV10, HSE06 band edges of the film's bulk crystal in VASP (10 atoms): 693 s on 32 vCPUs (Intel Xeon).", "r²SCAN+rVV10 Berry phases and PBEsol optical permittivity of the film's bulk crystal in VASP (10 atoms): 936 s on 32 vCPUs (AMD EPYC).", "r²SCAN+rVV10 relaxation of an electrode's bulk crystal in VASP (5 atoms): 329 s on 16 vCPUs (AMD EPYC).", "search for an interface's structure with the learned potential PET-MAD, 2 runs (70 atoms): 34 to 38 s each on 8 vCPUs (AMD EPYC).", "first relaxation of a capacitor with the learned potential PET-MAD (120 atoms): 16 s on 8 vCPUs (Intel Xeon).", "r²SCAN+rVV10 relaxation of a capacitor in VASP, with steps from PET-MAD (120 atoms): 4,746 s on 32 vCPUs (Intel Xeon).", "r²SCAN+rVV10 single point of a capacitor in VASP, with Bader charges by critic2 (120 atoms): 1,049 s on 32 vCPUs (AMD EPYC).", "PBEsol, LDA, RPBE single points of a capacitor in VASP (120 atoms): 1,071 s on 32 vCPUs (AMD EPYC).", "PBEsol single point of a capacitor in VASP (120 atoms): 1,522 s on 32 vCPUs (AMD EPYC).", "r²SCAN+rVV10 single point of a capacitor with spin in VASP (120 atoms): 3,370 s on 32 vCPUs (AMD EPYC).", "TASK single point of a capacitor in VASP (120 atoms): 2,769 s on 32 vCPUs (Intel Xeon).", "r²SCAN+rVV10 band edges and Berry phase of a crystal that repeats the film's middle in VASP (10 atoms): 127 s on 32 vCPUs (AMD EPYC)."]}